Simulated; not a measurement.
{"formula": "NbVW2S8", "space_group": "Pmm2", "property": "magnetic moments under pressure", "method": {"name": "r²SCAN+rVV10, from cells of slightly less and more volume with the shape and atoms relaxed, at 0 K", "program": "dft", "known_error": "In our tests of r²SCAN on three strongly magnetic metals, the net moment's fall with pressure was within 12% of the measured one in two of them, but three times too small in YFe₂, and in 29 crystals whose d ln m/d ln V was 1 or more, another meta-GGA found no magnetic order in half, and typically differed by a factor of two in the rest."}, "notes": ["Its molecules, chains or layers are only weakly bound to one another, so the modulus, and any slope per GPa, is rough.", "The values leave out spin–orbit coupling.", "The remaining notes are on the crystal's structure and ground state.", "Without a U, r²SCAN+rVV10 can turn an insulating sulfide or selenide with moments into a metal, as r²SCAN did GaV₄S₈ in our tests, though most such metals had no gap in HSE06 either.", "r²SCAN+rVV10 can give a metal moments that are too large, or that the real one lacks, and can choose the wrong order."], "values": {"log_moment_slope_with_log_volume": 2.05, "hydrostatic_bulk_modulus_GPa": 41.6}, "structure": {"cell": {"a": 3.211, "b": 12.253, "c": 5.59}, "sites": [["Nb", "1a", 0, 0, 0], ["V", "1b", 0, 0.5, 0.3489], ["W", "1c", 0.5, 0, 0.5123], ["W", "1d", 0.5, 0.5, 0.8325], ["S", "2g", 0, 0.1256, 0.3445], ["S", "2g", 0, 0.3776, 0.0108], ["S", "2h", 0.5, 0.1297, 0.8347], ["S", "2h", 0.5, 0.377, 0.5011]], "relaxed_in": "r²SCAN+rVV10", "starting_structure": "a calculated one, made by putting other elements into a structure from the Materials Project or the Crystallography Open Database and relaxing it with the learned potential PET-OMat"}, "ground_state": {"method": "r²SCAN+rVV10", "program": "dft", "energy_above_hull_meV_per_atom": 43, "magnetic_order": "antiferromagnetic"}, "notes_on_the_results": {"notes": ["With 2% less and more volume (steps of 0.02 in ln V), and the shape and atoms relaxed, in the same magnetic order, the pressure changes by +0.93 and −0.73 GPa, which is a bulk modulus of 41.6 GPa. Each 1% of volume changes a by 0.13%, b by 0.75% and c by 0.12%.", "The integral of the spin density's size, which is 0.13 μB per atom, changes by −4.74% when squeezed and by +3.47% when stretched, so d ln m/d ln V is 2.05."]}, "run_times": {"this_property": ["r²SCAN+rVV10 relaxation in a fixed cell, 6 runs (24 atoms, 198 k-points, spin-polarised): from 28 s (1 step) to 3.3 min (5 steps) on 16 vCPUs, summing to 10 min."]}}